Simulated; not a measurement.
{"formula": "Ag2Al2TeSe3", "space_group": "C2", "property": "point defect", "of": {"defect": "F on Se's site", "site": ["Se", "4c", 0.2495, 0.2697, 0.7107]}, "method": {"name": "r²SCAN+rVV10 supercell at one k-point, searched from several starting structures in PBEsol, corrected for its size, and set against HSE06's band edges", "program": "VASP 6.6.1, with our DFT code for the band edges and the permittivity, and pydefect 0.10.1 for the correction"}, "notes": ["Charges from +1 to −1 were calculated, in a supercell of 48 atoms whose images lie 11.1 Å apart. There, at one mean-value k-point, away from Γ, VASP relaxed 13 defect structures with PBEsol, and then, with r²SCAN+rVV10, the best at each charge that the defect held. A relaxation stops, often at its first step in the second functional, once it is predicted to gain under 4 meV more in the first or 8 meV in the second, and that gain is counted. One that runs out of steps may have up to 50 meV left. The size correction (after Kumagai and Oba) uses a static permittivity of 8.4 to 8.9 by axis. Of two sites it is on the one that is lowest at a charge of +1, by 0.09 eV in PBEsol. Its other charges were started only there, and on another site its levels may differ.", "F₂ is taken as no richer than at 1000 K and 1 bar, and all else is at 0 K.", "Only the nearest neighbours are listed, so longer bonds may be left out.", "The remaining notes are on the crystal's structure and ground state.", "r²SCAN+rVV10 puts Cu's and Ag's filled d levels too high, so such a compound's gap is typically 0.6 to 1.1 eV too narrow, and can close."], "values": {"host_band_gap_eV": 2.19, "stable_charges": [1, -1], "transition_levels": [{"charges": "+1/-1", "above_valence_band_eV": 1.39, "below_conduction_band_eV": 0.81}], "formation_energy_with_fermi_level_at_valence_band_top_eV": {"+1": 0.76, "0": 2.55, "-1": 3.53}, "formation_energy_with_fermi_level_in_mid_gap_eV": 1.85, "growth_for_these_energies": {"favours_the_defect": "most", "chemical_potentials_from_elements_at_0_K_eV": {"F": -4.84, "Se": -0.93}, "in_equilibrium_with": ["the phases into which the crystal would decompose, in its place", "elemental Ag", "solid Ag₂Te from our own calculations", "solid Al₂Se₃ (structure by analogy)", "solid AlF₃ from the Materials Project", "solid AgAlTe₂ from the Materials Project"]}, "capture_of_a_carrier": {"charge_before": 0, "captures": "electron", "zero_phonon_line_eV": 1.22, "relaxation_energy_eV": 0.88, "mean_phonon_energy_meV": 21, "huang_rhys_factor": null, "classical_barrier_to_nonradiative_capture_eV": 0.03, "emission_peak_if_radiative_eV": null, "emission_width_at_300_K_eV": null}}, "structure": {"cell": {"a": 12.573, "b": 6.013, "c": 6.137, "beta": 117.71}, "sites": [["Ag", "4c", 0.133, 0, 0.873], ["Al", "4c", 0.129, 0.5251, 0.3892], ["Te", "2a", 0, 0.2886, 0], ["Se", "2b", 0, 0.7369, 0.5], ["Se", "4c", 0.2495, 0.2697, 0.7107]], "relaxed_in": "r²SCAN+rVV10", "starting_structure": "a calculated one from the Open Quantum Materials Database"}, "ground_state": {"method": "r²SCAN+rVV10", "program": "our DFT code", "energy_above_hull_meV_per_atom": 29, "magnetic_order": "none"}, "notes_on_the_results": {"notes": ["Aligned by the mean electrostatic potential, HSE06's valence-band top lies 0.38 eV below r²SCAN+rVV10's, and its conduction-band bottom 0.15 eV above r²SCAN+rVV10's, whose gap is 1.67 eV with the supercell's settings. These values leave out spin–orbit coupling, which narrows the ground state's gap by 0.06 eV. Unless it is said below, a deep level stays put while those edges move, so its depth changes by that edge's shift.", "The level (+1/−1) takes more than one electron at once (negative U), and there the charge 0 lies 0.41 eV higher.", "At a charge of +1, it has 2 Al at 1.87 Å, where Se had 2 Al at 2.40 Å and 2 Ag at 2.67 Å (of which 2 Ag are now 4.06 to 4.22 Å away), and lies 1.0 Å off the site, and 2 Ag atoms have moved 0.7 to 0.8 Å away from the defect's site. At a charge of −1, it has 2 Al at 1.78 to 1.92 Å, where Se had 2 Al at 2.40 Å and 2 Ag at 2.67 Å (of which 2 Ag are now 3.15 to 3.22 Å away), and lies 1.6 Å off the site, and 2 Ag atoms have moved 0.7 to 1.0 Å towards the defect's site.", "These energies put the crystal 29 meV per atom above its competing phases of other formulas, which is within the functional's error, so it is taken as level with them, which narrows the chemical potentials' range or fixes them.", "At a charge of 0 the defect can capture an electron from the conduction-band bottom, which frees 1.22 eV. The atoms then move, by 20.0 amu^½ Å in mass-weighted distance, and give 0.88 eV to phonons, so the emission peaks at 0.33 eV. Of that relaxation, 0.09 eV is the correction for the cell's size, mostly for the ions' polarisation beyond it. The motion and its forces are only those within the cell. By the forces that set off that motion, the phonons' mean energy is 21 meV, and so the Huang–Rhys factor is 43. That makes the band 0.32 eV wide at half its height in the cold, and 0.52 eV at 300 K. The two states' parabolas cross 0.03 eV up, which is the classical barrier to capture without light. Any error in HSE06's gap passes into these energies. This capture is at the level (0/−1), 0.98 eV above the valence-band top and 1.22 eV below the conduction-band bottom. That isn't among the levels above, since the state at a charge of 0 misses being stable by 0.41 eV where it comes nearest. In that state, with one unpaired electron and 56% of the atoms' spin on one Ag, one Al and one Se, it has 2 Al at 1.77 to 2.00 Å, where Se had 2 Al at 2.40 Å and 2 Ag at 2.67 Å (of which 2 Ag are now 3.00 to 3.57 Å away), and lies 1.2 Å off the site, and one Ag atom has moved 1.0 Å towards the defect's site. Stiff modes rule the phonons' mean energy, and far softer ones the atoms' motion, so that Huang–Rhys factor can't be trusted. By these energies so much of what the capture frees goes to phonons that it would hardly give light, so its peak and width are only for information. In our tests in GaN, this method's emission peaks were 0.15 to 0.9 eV too low."], "on_the_method": {"known_error": "Twenty donors' levels were 0.15 eV from measured ones on average, but the seven deeper than 0.1 eV were 0.4 off and the worst 1.4; formation energies were 0.5 eV off for Schottky and Frenkel pairs, nearly all in halides, and a like calculation of neutral oxygen vacancies was 0.8 eV off."}}, "run_times": {"this_property": ["Our DFT code, r²SCAN single point, 2 runs (8 atoms): 8 s (50 k-points) and 30 s (200 k-points) on 4 vCPUs.", "Our DFT code, r²SCAN single point with band energies, 2 runs (8 atoms, 50 k-points): 9 s (bands at 5 k-points) and 18 s (bands at 106 k-points) on 4 vCPUs (AMD EPYC).", "Our DFT code, HSE06 single point with band energies (8 atoms, 50 k-points, bands at 3 k-points): 92 s on 16 vCPUs (AMD EPYC).", "Our DFT code, r²SCAN single point with band energies (8 atoms, 5×5×5 k-mesh, bands at 4 k-points): 18 s on 4 vCPUs (AMD EPYC).", "Our DFT code, r²SCAN DFPT Γ-point phonons, permittivity and Born charges with their ground state (8 atoms, 75 k-points, 7×7×7 k-mesh for the density and further k-points of its own for the field's response): 78 s on 16 vCPUs (AMD EPYC).", "pydefect, finite-size charge corrections, 16 runs: 2 to 4 s each on 4 vCPUs, summing to 46 s.", "Its runs, timed or not, include those on the perfect crystal, and any on an element, but not those behind its hull of competing phases."]}}